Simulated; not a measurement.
{"formula": "Ba2CrThTe7", "space_group": "Pnma", "property": "relaxed structure and formation energy", "method": {"name": "r²SCAN+rVV10", "program": "our DFT code"}, "notes": ["A learned potential took the relaxation's first steps, and DFT finished it. No distortion of lower symmetry was looked for, except any that an order of spins or orbitals brings, so the crystal may be unstable against one.", "The values with spin–orbit coupling rest on a further run, with no atom moved and the spins started along c. All the others leave it out. In our tests on ThN and ThTe, the coupling raised the formation energy by 0.01 eV per atom in our DFT code, but by 0.06 and 0.03 in VASP.", "The hull is built from a list of measured and predicted phases of these elements, in the same method. Most of those were relaxed by a learned potential and then loosely by DFT, which in a few left the potential's cell as it was.", "In our tests the cohesive energies of 22 transition metals missed by 0.4 eV per atom on average, and a compound carries its elements' errors in proportion.", "In our tests the cohesive energies of Th to Cm missed by up to 1 eV per atom.", "The states at the Fermi level are averaged over about 0.1 eV.", "A label such as Ba1 counts that element's sites, in the structure's order.", "Our list of phases has no other structure of this formula, so none was compared.", "Thorium has no stable isotope, so this crystal is radioactive.", "r²SCAN+rVV10 can give a metal moments that are too large, or that the real one lacks, and can choose the wrong order."], "values": {"formation_energy_eV_per_atom": -1.298, "energy_above_hull_meV_per_atom": 5, "cohesive_energy_eV_per_atom": 4.21, "band_gap_eV": 0.0, "states_at_fermi_level_per_eV_per_atom": 0.09, "unenhanced_sommerfeld_coefficient_mJ_per_K2_per_mol_of_atoms": 0.22, "density_g_per_cm3": 6.47, "volume_Å3_per_atom": 33.85, "magnetic_order": "antiferromagnetic", "kind_of_order_is_decided_in_this_method": true, "net_moment_μB_per_formula_unit": 0.0, "formation_energy_with_spin_orbit_eV_per_atom": -1.294, "band_gap_with_spin_orbit_eV": 0.0, "states_at_fermi_level_with_spin_orbit_per_eV_per_atom": 0.1, "dimensions_of_bonding": 3, "is_polar": false, "nearest_neighbours_Å": {"Cr–Te": 2.77, "Te–Te": 3.1, "Th–Te": 3.17, "Ba–Te": 3.56}, "neighbours": {"Ba1 and Ba2": "10 Te at 3.56 to 3.77 Å", "Cr": "6 Te (2 at 2.77, 2 at 2.78 and 2 at 2.80 Å) and 2 Cr at 3.11 Å [CrTe₆ octahedron, angles 87 to 93°]", "Th": "8 Te at 3.17 to 3.35 Å", "Te1 and Te3": "2 Cr at 2.77 to 2.78 Å (68° apart), 1 Th at 3.18 to 3.19 Å and 3 Ba at 3.68 to 3.77 Å", "Te2": "2 Cr at 2.80 Å (68° apart), 2 Th at 3.35 Å and 2 Ba at 3.56 and 3.60 Å", "Te4 and Te5": "2 Te at 3.10 to 3.13 Å, 1 Th at 3.17 Å and 3 Ba at 3.57 to 3.65 Å"}, "shortest_distances_of_other_pairs_Å": {"Cr–Th": 3.89}, "lowest_mixture_of_other_formulas": [{"formula": "BaThTe4", "space_group": "P2_1", "share_of_atoms": 0.545, "formation_energy_eV_per_atom": -1.489, "structure_is_from": "our own calculations"}, {"formula": "Cr5Te8", "space_group": "C2/m", "share_of_atoms": 0.236, "formation_energy_eV_per_atom": -0.442, "structure_is_from": "the Materials Project"}, {"formula": "BaTe", "space_group": "Fm-3m", "share_of_atoms": 0.109, "formation_energy_eV_per_atom": -2.114, "structure_is_from": "the Materials Project"}, {"formula": "BaTe2", "space_group": "I4/mcm", "share_of_atoms": 0.109, "formation_energy_eV_per_atom": -1.433, "structure_is_from": "the Materials Project"}], "energy_above_that_mixture_meV_per_atom": 5}, "structure": {"cell": {"a": 12.673, "b": 6.229, "c": 18.866}, "sites": [["Ba", "4c", 0.0535, 0.25, 0.2252], ["Ba", "4c", 0.1765, 0.25, 0.5571], ["Cr", "4a", 0, 0, 0], ["Th", "4c", 0.2099, 0.25, 0.8745], ["Te", "4c", 0.1707, 0.25, 0.0412], ["Te", "4c", 0.3644, 0.25, 0.417], ["Te", "4c", 0.458, 0.25, 0.6183], ["Te", "8d", 0.0755, 0.5004, 0.3989], ["Te", "8d", 0.1931, 0.001, 0.7286]], "relaxed_in": "r²SCAN+rVV10", "before_relaxation": {"source": "a calculated one from the Materials Project", "space_group": "Pnma", "cell": {"a": 12.806, "b": 6.263, "c": 19.108}, "sites": [["Ba", "4c", 0.0532, 0.25, 0.2245], ["Ba", "4c", 0.1779, 0.25, 0.556], ["Cr", "4a", 0, 0, 0], ["Th", "4c", 0.2084, 0.25, 0.8754], ["Te", "4c", 0.1708, 0.25, 0.0408], ["Te", "4c", 0.3625, 0.25, 0.4155], ["Te", "4c", 0.4585, 0.25, 0.618], ["Te", "8d", 0.0755, 0.5024, 0.3984], ["Te", "8d", 0.1931, 0.0028, 0.7287]]}}, "notes_on_the_results": {"notes": ["Through its 10 Te, each Ba shares faces with 2 Ba, 2 Cr and 2 Th, edges with 5 Ba and 2 Th, and corners with 3 Ba, 2 Cr and 1 Th. Through its 6 Te, Cr shares faces with 4 Ba, 2 Cr and 2 Th, and corners with 4 Ba and 2 Th. Through its 8 Te, Th shares faces with 4 Ba and 2 Cr, edges with 4 Ba, and corners with 2 Ba, 2 Cr and 2 Th.", "The formation energy is relative to bcc Ba, antiferromagnetic bcc Cr, fcc Th and trigonal Te.", "The relaxed crystal is itself among the listed phases, one from the Materials Project, and the Materials Project or the COD lists a sample in its space group."], "on_the_method": {"known_error": "On compounds with a large volume per atom in our tests, it missed measured formation enthalpies by 0.06 eV per atom and volumes by 1.7% on average. Its competing phases and elements may have used any of our builds. Put on one zero, their energies agreed within 0.13 meV per atom in nine of ten, but about one magnetic run in fifty ended in another state."}}, "run_times": {"relaxation_and_ground_state": ["The learned potential PET-OMat, first guess at the structure, which DFT may not use (44 atoms): 9 s on 4 vCPUs (AMD EPYC).", "Our DFT code, r²SCAN+rVV10 single point, 16 runs (spin-polarised): from 27 s (44 atoms, 6 k-points) to 13 min (88 atoms, 36 k-points) on 16 vCPUs (Intel Xeon), summing to 59 min.", "Our DFT code, r²SCAN+rVV10 relaxation, 4 runs (spin-polarised): from 3.0 min (44 atoms, 30 k-points, 5 steps) to 17 min (88 atoms, 18 k-points, 6 steps) on 16 vCPUs (Intel Xeon), summing to 29 min.", "Our DFT code, r²SCAN+rVV10 relaxation (88 atoms, 36 k-points, spin-polarised, 7 steps): 19 min on 32 vCPUs (Intel Xeon).", "Our DFT code, r²SCAN+rVV10 single point with band energies (44 atoms, 72 k-points, bands at 98 k-points, spin-polarised): 9.5 min on 16 vCPUs (Intel Xeon).", "Our DFT code, r²SCAN+rVV10 single point with density of states (44 atoms, 20 k-points, 160-point k-mesh for the density of states, spin-polarised): 4.9 min on 16 vCPUs (Intel Xeon).", "Our DFT code, r²SCAN+rVV10+SOC single point with density of states (44 atoms, 20 k-points, 160-point k-mesh for the density of states): 16 min on 16 vCPUs (Intel Xeon).", "Together these used 42 vCPU-hours."]}}